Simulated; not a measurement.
{"formula": "NaCa2PuBr8", "space_group": "P2/m", "property": "relaxed structure and formation energy", "method": {"name": "r²SCAN+U (U = 1 eV on Pu)", "program": "dft", "known_error": "On 18 oxides and halides of Np and Pu in our tests, each left out of the fit of its elements' energies, it missed measured formation enthalpies by 0.04 eV per atom on average, but, partly against estimated enthalpies, it put some halides 0.05 to 0.27 too low."}, "notes": ["A learned potential took the relaxation's first steps, and DFT finished it. No distortion of lower symmetry was looked for, except any that an order of spins or orbitals brings, so the crystal may be unstable against one.", "The values with spin–orbit coupling rest on a further run, with no atom moved and the spins started along c. All the others leave it out.", "The hull is built from a list of measured and predicted phases of these elements, in the same method. Most of those were relaxed by a learned potential and then loosely by DFT, which in a few left the potential's cell as it was.", "The energies of the metals with a U, and of O₂, F₂ and Cl₂, each have a shift that is fitted to measured formation enthalpies.", "The density takes Pu's mass number as 244.", "A label such as Br1 counts that element's sites, in the structure's order.", "The formation energy is relative to bcc Na, fcc Ca, Pu's fitted energy and solid Br₂.", "Our list of phases has no other structure of this formula, so none was compared.", "The moments on plutonium are the spins alone, without the orbital moment, which opposes the spin and is usually as large or larger. The real moments on plutonium, and their order, may be quite different, or they may vanish. With five 5f electrons plutonium's real moment is about 1 μB at most, and with six it is zero, so a larger spin here doesn't mean a larger real moment.", "Plutonium has no stable isotope, so this crystal is radioactive.", "The formation energy isn't corrected for spin–orbit coupling.", "In our tests on NpO₂ and PuO₂, the gap in r²SCAN+U was 0.9 to 1.4 eV too narrow (against the measured gaps in McCleskey et al., J. Appl. Phys. 113, 013515, 2013).", "With spin–orbit coupling a gap in r²SCAN+U is usually too narrow, so it needn't be nearer the real one than the gap without.", "r²SCAN+U can choose the wrong magnetic order, or give one to a crystal that really has none."], "caution": "Some of these results are doubtful; see the notes after them.", "values": {"formation_energy_eV_per_atom": -2.099, "energy_above_hull_meV_per_atom": 20, "band_gap_eV": 1.98, "gap_is_direct": true, "least_direct_gap_eV": 1.98, "density_g_per_cm3": 4.08, "volume_Å3_per_atom": 33.47, "magnetic_order": "ferromagnetic", "kind_of_order_is_decided_in_this_method": false, "net_moment_μB_per_formula_unit": 5.0, "band_gap_with_spin_orbit_eV": 1.79, "dimensions_of_bonding": 3, "is_polar": false, "nearest_neighbours_Å": {"Ca–Br": 2.84, "Pu–Br": 2.88, "Na–Br": 2.92}, "neighbours": {"Na": "6 Br (2 at 2.92 and 4 at 2.98 Å) [NaBr₆ octahedron, angles 82 to 98°]", "Ca": "6 Br (2 at 2.84, 2 at 2.92 and 2 at 2.98 Å) [CaBr₆ octahedron, angles 80 to 97°]", "Pu": "6 Br (4 at 2.88 and 2 at 2.93 Å) [PuBr₆ octahedron, angles 86 to 94°]", "Br1": "2 Ca at 2.84 Å and 1 Na at 2.92 Å", "Br2": "1 Pu at 2.93 Å and 2 Ca at 2.98 Å", "Br3": "1 Pu at 2.88 Å, 1 Ca at 2.92 Å and 1 Na at 2.98 Å"}, "lowest_mixture_of_other_formulas": [{"formula": "CaBr2", "space_group": "R-3m", "share_of_atoms": 0.458, "formation_energy_eV_per_atom": -2.313, "structure_is_from": "Alexandria"}, {"formula": "PuBr3", "space_group": "C2/m", "share_of_atoms": 0.333, "formation_energy_eV_per_atom": -1.983, "structure_is_from": "the Materials Project"}, {"formula": "Na6CaBr8", "space_group": "Fm-3m", "share_of_atoms": 0.208, "formation_energy_eV_per_atom": -1.909, "structure_is_from": "Alexandria"}], "energy_above_that_mixture_meV_per_atom": 20}, "structure": {"cell": {"a": 6.616, "b": 8.723, "c": 6.958, "beta": 90.24}, "sites": [["Na", "1a", 0, 0, 0], ["Ca", "2l", 0.5, 0.2394, 0.5], ["Pu", "1b", 0, 0.5, 0], ["Br", "2m", 0.265, 0, 0.3373], ["Br", "2n", 0.263, 0.5, 0.3395], ["Br", "4o", 0.2395, 0.2581, 0.8368]], "relaxed_in": "r²SCAN+U (U = 1 eV on Pu)", "before_relaxation": {"source": "a calculated one from the Alexandria database", "space_group": "P2/m", "cell": {"a": 6.766, "b": 8.772, "c": 6.981, "beta": 90.14}, "sites": [["Na", "1a", 0, 0, 0], ["Ca", "2l", 0.5, 0.2407, 0.5], ["Pu", "1b", 0, 0.5, 0], ["Br", "2m", 0.2721, 0, 0.3359], ["Br", "2n", 0.2699, 0.5, 0.3315], ["Br", "4o", 0.2353, 0.2624, 0.8342]]}}, "notes_on_the_results": {"notes": ["Another state ties with parallel spins, which are shown by convention.", "The lowest orders that were compared lie within 1 meV per magnetic atom of each other, so in this method the crystal would order only below about 10 K, if at all, unless other pairs of spins couple more strongly.", "Through its 6 Br, Na shares edges with 2 Pu, and corners with 8 Ca. Through its 6 Br, Ca shares edges with 2 Ca, and corners with 4 Na and 4 Pu. Through its 6 Br, Pu shares edges with 2 Na, and corners with 8 Ca.", "The CaBr₂ in the mixture lies 8 meV per atom below a measured form, which is in space group Pnnm (COD 4031227).", "The magnetic order is undecided, since the lowest states are too close to rank with confidence.", "An order of the f orbitals strains the crystal by up to 0.2%, which is averaged out in the structure that is given.", "Occupations of the f shells' natural orbitals, out of 1 for each spin, with U = 1 eV on Pu: Pu, majority 1.00 × 2, 0.99 × 3, 0.08, 0.06 and minority 0.04 × 2, 0.03, 0.02, 0.01 × 2, 0.00. These 5f orbitals are found without spin–orbit coupling, which would mix them, so the real states are combinations of them.", "The electrons with a U may settle in several states, and this is the lowest that a search found in this cell. The orbitals with a U have less symmetry than the starting structure, and the atoms were free to follow.", "The band gap is direct, at the zone-boundary point k = (0, 0.5, 0.5). Both edges of the gap belong to the majority spin. Here k is in the reciprocal axes of the conventional cell."]}, "run_times": {"relaxation_and_ground_state": ["The learned potential PET-OMat, first guess at the structure, which DFT may not use (12 atoms): 9 s on 4 vCPUs (AMD EPYC).", "r²SCAN+U single point, 9 runs (12 atoms, spin-polarised): from 23 s (18 k-points, light settings) to 4.0 min (24 k-points) on 4 vCPUs (Intel Xeon), summing to 10 min.", "r²SCAN+U single point, 7 runs (24 atoms, 8 k-points, spin-polarised, light settings): 10 to 39 s each on 16 vCPUs, summing to 2.8 min.", "r²SCAN+U search for the lowest filling of the orbitals, 3 runs (12 atoms, 8 k-points, spin-polarised, light settings): 29 s to 2.6 min each on 4 vCPUs, summing to 4.8 min.", "r²SCAN+U relaxation, 5 runs (spin-polarised): from 77 s (12 atoms, 24 k-points, 2 steps) to 5.0 min (12 atoms, 96 k-points, 2 steps) on 16 vCPUs (Intel Xeon), summing to 18 min.", "r²SCAN+U single point with band energies, 3 runs (12 atoms, spin-polarised): from 10 s (16 k-points, bands at 16 k-points) to 33 s (96 k-points, bands at 114 k-points) on 16 vCPUs (AMD EPYC), summing to 68 s.", "r²SCAN+U+SOC single point with band energies, 2 runs (12 atoms, 16 k-points): 2.5 min (bands at 16 k-points) and 20 min (with a search for the band edges over many further k-points) on 16 vCPUs (Intel Xeon).", "Together these used 13 vCPU-hours."]}}